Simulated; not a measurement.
{"formula": "C10H16O5", "space_group": "P2_1", "property": "effective masses", "method": {"name": "r²SCAN+rVV10 without spin–orbit coupling or phonons, as the bare bands' conductivity masses, averaged over each edge's carriers at 300 K", "program": "The DFT code and BoltzTraP2 26.3.1"}, "notes": ["A carrier's mass is the harmonic mean over directions.", "The distance to the next band is the least at one k-point, among the states within 0.1 eV of the edge.", "A density-of-states mass gives the effective density of states at 300 K, and can lie under the conductivity mass where a band isn't parabolic.", "Values are capped at 50 mₑ. A heavier mass is only rough, and the interpolation's noise can make it far too light.", "Coordinates of k are in the reciprocal axes of the conventional cell.", "The remaining notes are on the crystal's structure and ground state.", "In a crystal of molecules, the gap in r²SCAN+rVV10 was typically 35 to 45% narrower than by G₀W₀ in our tests."], "caution": "Some of these results are doubtful; see the notes after them.", "values": {"electron_mass_mₑ": 16, "electron_masses_by_direction_mₑ": {"at 2° from the normal to the bc plane": 11, "along b": 13, "at 2° from c": "over 50"}, "electron_density_of_states_mass_mₑ": 14, "effective_density_of_conduction_states_at_300_K_per_cm3": 1.3e+21, "conduction_bottom_at": "near k = (0.15, 0.02, −0.42)", "distance_to_the_next_conduction_band_eV": 0.0, "hole_mass_mₑ": 19, "hole_masses_by_direction_mₑ": {"along a": 11, "along b": 16, "along c": "over 50"}, "hole_density_of_states_mass_mₑ": 12, "effective_density_of_valence_states_at_300_K_per_cm3": 1e+21, "valence_top_at": "Γ", "distance_to_the_next_valence_band_eV": 0.0}, "structure": {"cell": {"a": 7.519, "b": 5.65, "c": 11.536, "beta": 90.19}, "sites": [["C", "2a", 0.0523, 0, 0.3963], ["C", "2a", 0.0918, 0.8449, 0.1902], ["C", "2a", 0.1332, 0.8129, 0.3194], ["C", "2a", 0.148, 0.634, 0.1144], ["C", "2a", 0.3436, 0.5869, 0.1152], ["C", "2a", 0.3376, 0.8967, 0.6902], ["C", "2a", 0.3881, 0.8603, 0.8181], ["C", "2a", 0.4079, 0.6414, 0.3798], ["C", "2a", 0.3954, 0.1375, 0.6418], ["C", "2a", 0.4168, 0.3978, 0.1647], ["H", "2a", 0.0921, 0.4982, 0.6099], ["H", "2a", 0.0887, 0.9639, 0.4862], ["H", "2a", 0.0917, 0.6366, 0.3478], ["H", "2a", 0.0763, 0.4761, 0.1448], ["H", "2a", 0.1024, 0.1756, 0.3736], ["H", "2a", 0.1006, 0.5578, 0.9475], ["H", "2a", 0.158, 0.2421, 0.8432], ["H", "2a", 0.1622, 1.0026, 0.1589], ["H", "2a", 0.1931, 0.8789, 0.6834], ["H", "2a", 0.2094, 0.9153, 0.9377], ["H", "2a", 0.3333, 0.2668, 0.2071], ["H", "2a", 0.3312, 0.1687, 0.5582], ["H", "2a", 0.354, 0.6774, 0.8409], ["H", "2a", 0.3582, 0.2826, 0.6992], ["H", "2a", 0.3962, 0.7555, 0.6378], ["H", "2a", 0.4279, 0.7214, 0.076], ["O", "2a", 0.0928, 0.3904, 0.8252], ["O", "2a", 0.0873, 0.6944, 0.0004], ["O", "2a", 0.2861, 0.0166, 0.8894], ["O", "2a", 0.3302, 0.4912, 0.435], ["O", "2a", 0.3255, 0.8265, 0.3296]], "relaxed_in": "r²SCAN+rVV10", "starting_structure": "a measured one from the Crystallography Open Database"}, "ground_state": {"method": "r²SCAN+rVV10", "program": "dft", "energy_above_hull_meV_per_atom": 178, "magnetic_order": "none"}, "notes_on_the_results": {"notes": ["Electrons, whose edge lies at a point near k = (0.15, 0.02, −0.42): 11.4 mₑ at 2° from the normal to the bc plane, 13.0 along b and 55 at 2° from c, with a harmonic mean of 16.4. Their density-of-states mass, with all bands and valleys, is 14.0 mₑ. At the edge's own wavevector, the next band lies 0.10 eV higher. Among the states within 0.1 eV of the edge, that vertical distance falls to zero.", "Holes, whose edge lies at Γ: 11.3 mₑ along a, 15.7 along b and 130 along c, with a harmonic mean of 18.8. Their density-of-states mass, with all bands and valleys, is 11.7 mₑ. At the edge's own wavevector, the next band lies 0.14 eV lower. Among the states within 0.1 eV of the edge, that vertical distance falls to zero.", "HSE06 puts the conduction bottom at zone-boundary point k = (0, 0, 0.5), so the electrons' masses may differ from these.", "HSE06 puts the valence top at zone-boundary point k = (0, 0, 0.5), so the holes' masses may differ from these.", "The remaining notes are on the crystal's structure and ground state.", "Its volume ends 6% smaller than in the measured structure from which it began. The calculation leaves out thermal and zero-point expansion."], "on_the_method": {"known_error": "We have no test on crystals of molecules or on bands as narrow as its electrons' and holes', whose masses depend strongly on the functional, and whose real carriers often hop as small polarons."}}, "run_times": {"this_property": ["r²SCAN+rVV10 single point with band energies, 6 runs (62 atoms, 16 k-points): from 12 s (bands at 2 k-points) to 3.2 min (bands at 320 k-points) on 16 vCPUs (Intel Xeon), summing to 9.0 min.", "BoltzTraP2, band interpolation and Boltzmann transport (62 atoms, 4 bands, 298 irreducible k-points): 2 s on 4 vCPUs (Intel Xeon).", "Together these used 2.4 vCPU-hours."]}}